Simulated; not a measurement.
{"formula": "Sr2NdTaO6", "space_group": "P2_1/c", "property": "point defect", "of": {"defect": "Nd vacancy"}, "method": {"name": "r²SCAN supercell at one k-point, searched from several starting structures in PBEsol, corrected for its size, and set against HSE06's band edges", "program": "VASP 6.6.1, with our DFT code for the band edges and the permittivity, and pydefect 0.10.1 for the correction", "known_error": "This sort of defect wasn't checked systematically, but donors' levels deeper than 0.1 eV were 0.4 eV from measured ones on average, and anion vacancies' 0.6 eV, and localised holes were up to 0.8 eV too deep; formation energies were 0.5 eV off for Schottky and Frenkel pairs, nearly all in halides, and a like calculation of neutral oxygen vacancies was 0.8 eV off."}, "notes": ["Charges from +3 to −3 were calculated, in a supercell of 80 atoms whose images lie 11.7 Å apart. There, at one mean-value k-point, away from Γ, VASP relaxed 55 defect structures with PBEsol, and then, with r²SCAN, the best at each charge that the defect held. A relaxation stops, often at its first step in the second functional, once it is predicted to gain under 4 meV more in the first or 8 meV in the second, and that gain is counted. One that runs out of steps may have up to 50 meV left. The size correction (after Kumagai and Oba) uses a static permittivity of 27 to 36 by axis.", "At a charge of −1 or above, the vacancy's holes can bond the anions around it in many ways. So further starting structures brought those anions together, or moved one towards the empty site. The most promising new structures, if any, were also relaxed in r²SCAN, and count where it finds them clearly lower. A still lower one isn't ruled out.", "The remaining notes are on the crystal's structure and ground state.", "Nd is calculated as trivalent, with its 4f electrons held in the core, so their moment and levels are left out. Its PAW file is pslibrary's, regenerated with an added f projector that was set by agreement with VASP.", "The gap in r²SCAN is usually too narrow, but the 4f levels that are left out, above all Pr's and Tb's, can really lie inside a wide gap, and make the real one narrower still.", "The ground state's values with spin–orbit coupling are our DFT code's without it, plus the changes that VASP finds in r²SCAN, since our DFT code can't add it with our PAW files that hold 4f electrons in the core."], "caution": "Some of these results are doubtful; see the notes after them.", "values": {"host_band_gap_eV": 5.27, "stable_charges": null, "transition_levels": [{"charges": "+3/+2", "above_valence_band_eV": 0.7, "below_conduction_band_eV": 4.57}, {"charges": "+2/0", "above_valence_band_eV": null, "below_conduction_band_eV": null}, {"charges": "0/-1", "above_valence_band_eV": null, "below_conduction_band_eV": null}, {"charges": "-1/-2", "above_valence_band_eV": null, "below_conduction_band_eV": null}, {"charges": "-2/-3", "above_valence_band_eV": 1.4, "below_conduction_band_eV": 3.87, "kind": "hole localised at the defect"}], "formation_energy_with_fermi_level_at_valence_band_top_eV": {"+3": null, "+2": null, "+1": 3.32, "0": 4.52, "-1": null, "-2": 7.13, "-3": 8.53}, "formation_energy_with_fermi_level_in_mid_gap_eV": 0.62, "growth_for_these_energies": {"favours_the_defect": "most", "chemical_potentials_from_elements_at_0_K_eV": {"Nd": -7.46}, "in_equilibrium_with": ["O₂ gas at 1000 K and 1 bar", "solid Sr₄Ta₂O₉ from Alexandria"]}, "opposite_growth": {"chemical_potentials_from_elements_at_0_K_eV": {"Nd": -1.4}, "in_equilibrium_with": ["elemental Ta", "solid Nd₂O₃ from the Materials Project", "solid SrO from the Materials Project"], "adds_to_formation_energy_eV": 6.06}, "unpaired_electrons_outside_4f_shells": {"+3": 0, "+2": 1, "0": 1, "-1": null, "-2": 1, "-3": 0}, "capture_of_a_carrier": {"charge_before": -2, "captures": "electron", "zero_phonon_line_eV": 3.87, "relaxation_energy_eV": 1.36, "mean_phonon_energy_meV": 47, "huang_rhys_factor": 29.2, "classical_barrier_to_nonradiative_capture_eV": 1.15, "emission_peak_if_radiative_eV": 2.51, "emission_width_at_300_K_eV": 0.7}}, "structure": {"cell": {"a": 5.871, "b": 6.015, "c": 10.203, "beta": 124.82}, "sites": [["Sr", "4e", 0.2604, 0.0443, 0.7487], ["Nd", "2a", 0, 0, 0], ["Ta", "2d", 0.5, 0, 0.5], ["O", "4e", 0.1772, 0.0352, 0.2722], ["O", "4e", 0.2735, 0.6863, 0.0469], ["O", "4e", 0.3732, 0.2729, 0.555]], "relaxed_in": "r²SCAN", "starting_structure": "a measured one from the Crystallography Open Database"}, "ground_state": {"method": "r²SCAN", "program": "our DFT code", "energy_above_hull_meV_per_atom": 0, "magnetic_order_without_4f_moments": "none"}, "notes_on_the_results": {"notes": ["Aligned by the mean electrostatic potential, HSE06's valence-band top lies 0.75 eV below r²SCAN's, and its conduction-band bottom 0.28 eV above r²SCAN's, whose gap is 4.25 eV with the supercell's settings. These values leave out spin–orbit coupling, which narrows the ground state's gap by 0.06 eV. The 4f electrons of Nd are held in the core, so any band edge, level or trapping that they would bring is left out. Unless it is said below, a deep level stays put while those edges move, so its depth changes by that edge's shift.", "A charge between +2 and 0 may be stable too. At the level (−2/−3) the hole is localised on a single O (one with 3 Sr and 1 Ta neighbours). Its energy is taken from the orbital that it empties, in the distorted cell with that orbital filled, since r²SCAN would spread it out, and moves with the valence-band top from r²SCAN to HSE06.", "At a charge of −3, its 6 nearest O (at first 2.35 Å away) move about 0.1 Å outwards. At a charge of 0, with one unpaired electron and 90% of the atoms' spin on two O, one O atom nearby moves 1.7 Å, and then has 1 O at 1.36 Å. At a charge of +2, with one unpaired electron and 92% of the atoms' spin on three O, one O atom nearby moves 2.1 Å, into the empty site, and then has 2 O at 1.33 to 1.39 Å. At a charge of +3, one O atom nearby moves 2.6 Å, into the empty site, and then has 2 O at 1.43 to 1.46 Å, while one other O atom moves 1.8 Å, and 4 atoms have between them formed 3 O–O bonds of 1.43 to 1.47 Å. At a charge of −2 the defect has the localised hole. 76% of its orbital is on one O, with 12% on another O nearby. The first O's bond to Ta, of 1.92 Å, lengthens by 0.19 Å, and its 3 bonds to Sr, of 2.40 to 2.75 Å, lengthen by between 0.02 and 0.23 Å.", "At a charge of −2 the defect can capture an electron from the conduction-band bottom, which frees 3.87 eV. The atoms then move, and give 1.36 eV to phonons, so the emission peaks at 2.51 eV. Of that relaxation, 0.34 eV is the correction for the cell's size, mostly for the ions' polarisation beyond it. The motion and its forces are only those within the cell. By the forces that set off that motion, the phonons' mean energy is 47 meV, and so the Huang–Rhys factor is 29. That makes the band 0.59 eV wide at half its height in the cold, and 0.70 eV at 300 K. The two states' parabolas cross 1.2 eV up, which is the classical barrier to capture without light. Any error in HSE06's gap passes into these energies. Stiff modes rule the phonons' mean energy, so the Huang–Rhys factor is a lower bound. In our tests in GaN, this method's emission peaks were 0.15 to 0.9 eV too low.", "Where this defect's charge is +3, +2 or +1, an atom has left its site, or a carrier lies some way off, so the defect has no clear centre. The size correction's point charge is then put at whichever of several places, among the defect's parts, makes the correction largest. One point charge describes so extended a defect only roughly, so those energies and their levels are less sure.", "The closed shell at a charge of −1 came out unstable beside a stable open one, from whose structure it wasn't started. So a lower form or spin of it may have been missed, and its energy and levels aren't settled. With the Fermi level at the valence-band top, Ta on Nd's site and a distant vacancy of Ta together cost 1.7 eV less, so there this vacancy may turn into such a pair. By this method a hole also traps itself in the perfect crystal, by 0.74 eV, so no more than the rest of its depth binds it to the defect.", "These numbers aren't settled, and are only for information. The charges that came out stable are +3, +2, 0, −2 and −3. With the Fermi level at the valence-band top, the formation energy came out at 6.37 eV at a charge of −1. Counted from the valence-band top, the runs put the level (0/−2) at 1.31 eV.", "O₂ is taken as no richer than at 1000 K and 1 bar, and all else is at 0 K. With the Fermi level near enough to the conduction-band bottom its energy is below zero, so it would form until it had pushed the Fermi level back.", "The level (+3/+2) lies inside r²SCAN's own valence band, and would leave the gap if it moved with that edge to HSE06's. By this method, the last hole at a charge of +3 is bound hardly more deeply, if at all, than one that traps itself in the perfect crystal, which gains 0.74 eV with its self-interaction avoided. So it may belong or pass to the host, and that charge may not be stable. Its structure at a charge of −1 isn't described here, and may differ by bonds that are broken or made. Only the nearest neighbours are listed, so longer bonds may be left out. In such a compound of Ta, HSE06's gap may be too wide as well as too narrow, and the levels' depths err with it. The edges' error also passes into the formation energies of charged states, and of those with a shallow or localised carrier.", "Separate calculations, on this crystal or similar ones, suggest that, at a charge of −1, the vacancy may have a lower structure than this search found, in which an atom of another element has left its own site for the empty one. So the values that this is estimated to change most aren't given, and others may be off by some tenths of an eV. The other values and notes are for the structures that were found, which may persist behind a barrier that wasn't calculated.", "At one or more charges, the potentials at the distant atoms, on which the correction for the supercell's size is aligned, disagree among themselves. So that correction is unusually uncertain there, and the values that it's likeliest to spoil aren't given."]}, "run_times": {"this_property": ["Our DFT code, r²SCAN single point (20 atoms, 36 k-points): 9 s on 4 vCPUs (Intel Xeon 6975P-C).", "Our DFT code, HSE06 single point with band energies (20 atoms, 24 k-points, bands at 4 k-points): 97 s on 16 vCPUs (AMD EPYC).", "Our DFT code, r²SCAN single point with band energies (20 atoms, 64 k-points, bands at 4 k-points): 29 s on 4 vCPUs (AMD EPYC).", "Our DFT code, r²SCAN DFPT Γ-point phonons, permittivity and Born charges with their ground state (20 atoms, 36 k-points, 144-point k-mesh for the field's response in a reduced basis): 9.6 min on 16 vCPUs (AMD EPYC).", "pydefect, finite-size charge corrections, 67 runs: 2 to 4 s each on 4 vCPUs, summing to 2.4 min.", "Its runs, timed or not, include those on the perfect crystal, and any on an element, but not those behind its hull of competing phases."]}}